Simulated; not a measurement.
{"formula": "BaFeMo2O8", "space_group": "C2/m", "property": "electric field gradients and quadrupole couplings", "method": {"name": "r²SCAN+U (U = 2.5 eV on Fe and 2.7 eV on Mo)", "program": "dft", "known_error": "In our tests on 74 crystals, none a known magnet or with a U, 83 quadrupole couplings lay typically 10% from the measured ones, but small ones can be far off, and in four salts with nearly degenerate d orbitals Fe's Mössbauer splittings were mostly 1.6 to 3 times too large."}, "notes": ["The gradients are for atoms at rest. Vzz is the tensor's principal value of largest size. A coupling is the size of eQVzz/h, for the isotope's tabulated quadrupole moment Q (Stone, IAEA, INDC(NDS)-0833, 2021). A site's number counts its element's sites in the structure's order.", "The gradients are those of the magnetic state, whose order, uneven filling of the orbitals or slight distortion can give a site a gradient or an asymmetry that the structure's symmetry forbids. Where it makes a site's atoms differ, the largest is given. An NQR line leaves out the hyperfine field of that order, which would split it.", "The remaining notes are on the crystal's structure and ground state.", "In our tests on oxides, the gap in r²SCAN with a U missed measured ones by 0.5 eV on average, and was about as often too wide as too narrow.", "r²SCAN+U can choose the wrong magnetic order, or give one to a crystal that really has none.", "With a U, an order of the d orbitals can distort a crystal far more than it really does."], "caution": "The crystal's structure or ground state is in some doubt; see the notes after the results.", "structure": {"cell": {"a": 9.983, "b": 5.801, "c": 7.087, "beta": 90.79}, "sites": [["Ba", "2a", 0, 0, 0], ["Fe", "2c", 0, 0, 0.5], ["Mo", "4i", 0.335, 0, 0.2441], ["O", "4i", 0.1667, 0, 0.3184], ["O", "4i", 0.3312, 0, 0.9972], ["O", "8j", 0.0792, 0.2464, 0.6833]], "relaxed_in": "r²SCAN+U (U = 2.5 eV on Fe and 2.7 eV on Mo)", "starting_structure": "a calculated one from the Alexandria database"}, "values": {"sites": {"Ba": {"Vzz_1e21_V_per_m2": -20.2, "asymmetry": 0.03, "isotope": "137Ba", "quadrupole_coupling_size_MHz": 115, "highest_NQR_line_MHz": 57.5}, "Fe": {"Vzz_1e21_V_per_m2": 19.9, "asymmetry": 0.33}, "Mo": {"Vzz_1e21_V_per_m2": 5.7, "asymmetry": 0.0, "isotope": "95Mo", "quadrupole_coupling_size_MHz": 3.03, "highest_NQR_line_MHz": 0.909}, "O1": {"Vzz_1e21_V_per_m2": 2.93, "asymmetry": 0.27, "Vzz_axis": "towards a neighbouring Mo", "isotope": "17O", "quadrupole_coupling_size_MHz": 1.81, "highest_NQR_line_MHz": 0.535}, "O2": {"Vzz_1e21_V_per_m2": 0.75, "asymmetry": 0.18, "Vzz_axis": "along c (towards a neighbouring Mo)", "isotope": "17O", "quadrupole_coupling_size_MHz": 0.466, "highest_NQR_line_MHz": 0.139}, "O3": {"Vzz_1e21_V_per_m2": 3.19, "asymmetry": 0.29, "Vzz_axis": "towards a neighbouring Mo", "isotope": "17O", "quadrupole_coupling_size_MHz": 1.98, "highest_NQR_line_MHz": 0.584}}}, "ground_state": {"method": "r²SCAN+U", "program": "dft", "energy_above_hull_meV_per_atom": 39, "magnetic_order": "ferromagnetic", "kind_of_order_is_decided_in_this_method": false}, "notes_on_the_results": {"notes": ["By Löwdin's projections, O1's p orbital along the axis of Vzz holds 1.56 electrons, and the two across it 1.66 each on average; O2's p orbital along the axis of Vzz holds 1.55 electrons, and the two across it 1.62 each on average; O3's p orbital along the axis of Vzz holds 1.57 electrons, and the two across it 1.67 each on average. These counts move charge from anions to cations, so they compare only between sites with like neighbours, and to about 0.03 electron. In our tests an imbalance of under 0.2 electron followed the gradient poorly.", "The remaining notes are on the crystal's structure and ground state.", "The crystal's relaxation began in space group P-3m1 with 12 atoms in the primitive cell, and didn't keep that symmetry.", "The magnetic order is undecided, since the lowest states are too close to rank with confidence.", "The gap depends on the order: in r²SCAN+U and on the same k-points, another state, with opposed spins and no net moment, has a gap that is 0.16 eV wider.", "The electrons with a U may settle in several states, and this is the lowest that a search found in this cell."]}, "run_times": {"this_property": ["r²SCAN+U single point with electric field gradients (12 atoms, 192 k-points, spin-polarised): 27 s on 16 vCPUs (AMD EPYC).", "r²SCAN+U single point (12 atoms, 192 k-points, spin-polarised): 28 s on 16 vCPUs (AMD EPYC).", "Together these used 15 vCPU-minutes."]}}